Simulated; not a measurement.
{"formula": "La3FeAlS7", "space_group": "P6_3", "property": "band gap and magnetic moments under pressure", "method": {"name": "r²SCAN, from cells of slightly less and more volume with the shape and atoms relaxed, at 0 K", "program": "dft", "known_error": "In our tests of r²SCAN on nine mostly stiff crystals without moments, the gap's dE/d ln V was on average 1.0 eV from the measured one and its dE/dP 7 meV per GPa, though a soft crystal's error per GPa can be many times that, and those tests say nothing of a magnet's slopes."}, "notes": ["The remaining notes are on the crystal's structure and ground state.", "r²SCAN can choose the wrong magnetic order, or give one to a crystal that really has none."], "caution": "Some of these results are doubtful; see the notes after them.", "values": {"gap_slope_with_pressure_meV_per_GPa": -7.6, "gap_slope_with_log_volume_eV": 0.45, "least_direct_gap_slope_with_log_volume_eV": 0.3, "log_moment_slope_with_log_volume": 0.2, "hydrostatic_bulk_modulus_GPa": 58.9}, "structure": {"cell": {"a": 10.193, "c": 6.088}, "sites": [["La", "6c", 0.1406, 0.3738, 0], ["Fe", "2a", 0, 0, 0.2927], ["Al", "2b", "1/3", "2/3", 0.4209], ["S", "2b", "1/3", "2/3", 0.7849], ["S", "6c", 0.0871, 0.2284, 0.5481], ["S", "6c", 0.1014, 0.5815, 0.2764]], "relaxed_in": "r²SCAN", "starting_structure": "a calculated one from the Materials Project"}, "ground_state": {"method": "r²SCAN", "program": "dft", "energy_above_hull_meV_per_atom": 0, "band_gap_eV": 0.78, "magnetic_order": "antiferromagnetic", "kind_of_order_is_decided_in_this_method": false}, "notes_on_the_results": {"notes": ["With 2% less and more volume (steps of 0.02 in ln V), and the shape and atoms relaxed, in the same magnetic order, the pressure changes by +1.24 and −1.11 GPa, which is a bulk modulus of 58.9 GPa. Each 1% of volume changes a by 0.20% and c by 0.59%.", "The r²SCAN gap changes by −10 meV when squeezed and by +8 meV when stretched, so dE/d ln V is 0.45 eV and dE/dP is −7.6 meV per GPa.", "The least direct gap changes by −7 meV when squeezed and by +5 meV when stretched, so its dE/d ln V is 0.30 eV and its dE/dP is −5.0 meV per GPa.", "The integral of the spin density's size, which is 0.32 μB per atom, changes by −0.41% when squeezed and by +0.38% when stretched, so d ln m/d ln V is 0.20.", "A slope of under 1 eV in the volume is within the method's error, so even its sign is unsure.", "The remaining notes are on the crystal's structure and ground state.", "The magnetic order is undecided, since the states that were compared may fill their orbitals differently.", "A distortion to a lower symmetry strains the crystal by up to 0.6% and shifts atoms by up to 0.04 Å, which is averaged out in the structure that is given.", "Without a U, the gap in r²SCAN of a compound with moments on an open d shell can be several times too narrow."]}, "run_times": {"this_property": ["r²SCAN relaxation in a fixed cell, 7 runs (48 atoms, 40 k-points, spin-polarised): from 8.0 min (4 steps) to 16 min (5 steps) on 16 vCPUs (AMD EPYC), summing to 81 min.", "r²SCAN single point, 3 runs (24 atoms, 80 k-points, spin-polarised): 68 to 81 s each on 16 vCPUs (AMD EPYC), summing to 3.8 min.", "r²SCAN single point with band energies, 3 runs (24 atoms, 80 k-points, bands at 101 k-points, spin-polarised): 2.6 to 2.9 min each on 16 vCPUs (AMD EPYC), summing to 8.3 min.", "Together these used 25 vCPU-hours."]}}